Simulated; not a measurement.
{"formula": "Rb2LiPuF6", "space_group": "Fm-3m", "property": "magnetic ground state among collinear orders", "method": {"name": "r²SCAN", "program": "dft", "known_error": "On compounds of Ce, Yb and the actinides in our tests, it told rightly whether a magnet has a net moment or is an antiferromagnet in 29 of 41, and gave moments to 30 of 43 that have no magnetic order."}, "notes": ["The moments are spins alone, and a site's is that within a sphere whose radius is about 0.4 of its atom's shortest bond.", "The values with spin–orbit coupling rest on a further run, with no atom moved and the spins started along c. All the others leave it out. A small change in an actinide's spin doesn't show that the coupling matters little.", "A partly filled 5f shell has several states in r²SCAN, and a calculation can end in one that is up to 0.1 eV per atom above the lowest, with another gap and another ranking of the magnetic orders.", "The moments on plutonium are the spins alone, without the orbital moment, which opposes the spin and is usually as large or larger. The real moments on plutonium, and their order, may be quite different, or they may vanish. With five 5f electrons plutonium's real moment is about 1 μB at most, and with six it is zero, so a larger spin here doesn't mean a larger real moment.", "r²SCAN puts the filled 5f levels of plutonium too high and the empty ones too low, so the real gap may be much wider than r²SCAN's, as it was by 1.5 to 2 eV in our tests of three dioxides.", "With spin–orbit coupling a gap in r²SCAN is usually too narrow, so it needn't be nearer the real one than the gap without."], "caution": "Some of these results are doubtful; see the notes after them.", "structure": {"cell": {"a": 8.694}, "sites": [["Rb", "8c", 0.25, 0.25, 0.25], ["Li", "4a", 0, 0, 0], ["Pu", "4b", 0.5, 0.5, 0.5], ["F", "24e", 0.2386, 0, 0]], "relaxed_in": "r²SCAN", "starting_structure": "a calculated one from the Alexandria database"}, "values": {"magnetic_order": "ferromagnetic", "kind_of_order_is_decided_in_this_method": false, "net_moment_μB_per_formula_unit": 5.0, "magnetisation_T": 0.35, "site_moments_μB": {"Pu": 4.34}, "with_spin_orbit": {"sizes_of_spin_moments_μB": {"Pu": 4.19}, "net_spin_moment_μB_per_formula_unit": 4.86}, "without_it_on_the_same_k_points": {"sizes_of_spin_moments_μB": {"Pu": 4.34}, "net_spin_moment_μB_per_formula_unit": 5.0}, "list_of_orders": [{"order": "spins opposed in none of the Pu–Pu pairs at 6.14 Å and all at 6.15 Å", "energy_meV_per_magnetic_atom": 0.0}, {"order": "parallel spins", "energy_meV_per_magnetic_atom": 0}, {"order": "spins opposed in half of the Pu–Pu pairs at 6.14 Å and half at 6.15 Å", "energy_meV_per_magnetic_atom": 0.1}, {"order": "spins opposed in all of the Pu–Pu pairs at 6.14 Å and half at 6.15 Å", "energy_meV_per_magnetic_atom": 0.2}]}, "ground_state": {"method": "r²SCAN", "program": "dft", "energy_above_hull_meV_per_atom": 66}, "notes_on_the_results": {"notes": ["By their coarse meshes of k-points, the list's energies can be several meV off.", "The runs in the list of orders may have filled the orbitals otherwise than the ground state, in which case their energies don't measure only the coupling of its spins.", "The lowest orders that were compared lie within 1 meV per magnetic atom of each other, so in this method the crystal would order only below about 10 K, if at all, unless other pairs of spins couple more strongly.", "The magnetic order is undecided, since the lowest states are too close to rank with confidence. One of them has opposed spins and no net moment, and the values are for another.", "This is the lowest state found from 11 collinear starts. The list's distances and energies, per Pu, are from rougher runs with fewer k-points, on one structure close to the final one. With the two compared states relaxed and with the full k-points, the best other state lies 0.2 meV per Pu higher.", "Parallel spins gain 619 meV per Pu on leaving the crystal's symmetry, under which the electrons share a degenerate level's orbitals equally. That comes from filling some of those orbitals rather than others, together with the distortion, and mostly from the filling if the atoms hardly move.", "Spin–orbit coupling, which the search of orders leaves out, splits an f shell's levels by itself, so the real crystal may gain nothing by distorting.", "A distortion to a lower symmetry strains the crystal by up to 0.4% and shifts atoms by up to 0.02 Å, which is averaged out in the structure that is given. Before that averaging, Pu has 6 F (4 at 2.26 and 2 at 2.30 Å).", "A run with spin–orbit coupling can settle in several states, so it was started both afresh and from the saved density of a run without the coupling. The start from the density gives the values with the coupling, since it ended 24 meV per Pu atom below the fresh start, which had a gap of 1.18 eV. These starts can't rule out a still lower state. Each run that read the density was on the DFT code, and its time includes a repeat of the run that saved it."]}}